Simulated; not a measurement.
{"formula": "TbMn2", "space_group": "Cmcm", "property": "magnetic moments under pressure", "method": {"name": "r²SCAN, from cells of slightly less and more volume with the shape and atoms relaxed, at 0 K", "program": "our DFT code", "known_error": "In our tests of r²SCAN on three strongly magnetic metals, the net moment's fall with pressure was within 12% of the measured one in two of them, but three times too small in YFe₂, and in 29 crystals whose d ln m/d ln V was 1 or more, another meta-GGA found no magnetic order in half, and typically differed by a factor of two in the rest; none of those tests used our PAW files with 4f in the core."}, "notes": ["r²SCAN can give V, Cr or Mn moments that are too large, or that the real metal lacks, and may then make it far too soft. In one test, on ten metals in which a third or more of the atoms were of those elements and had at least 1 μB, three bulk moduli were 24 to 43% below the measured ones, and the rest within 18%.", "The remaining notes are on the crystal's structure and ground state.", "Tb is calculated as trivalent, with its 4f electrons held in the core, so their moment and levels are left out. Its PAW file is pslibrary's, regenerated with an added f projector that was set by agreement with VASP.", "A non-collinear magnetic order, of which none was calculated, may be lower.", "r²SCAN can give a metal moments that are too large, or that the real one lacks, and can choose the wrong order.", "r²SCAN's large moments on Mn made several metals' volumes over 5% too large in our tests."], "structure": {"cell": {"a": 5.555, "b": 9.447, "c": 8.986}, "sites": [["Tb", "8f", 0, 0.33, 0.0632], ["Mn", "4a", 0, 0, 0], ["Mn", "4c", 0, 0.8185, 0.25], ["Mn", "8g", 0.2475, 0.0712, 0.25]], "relaxed_in": "r²SCAN", "starting_structure": "a calculated one from the Materials Project"}, "values": {"log_moment_slope_with_log_volume": 0.72, "hydrostatic_bulk_modulus_GPa": 53.6}, "ground_state": {"method": "r²SCAN", "program": "our DFT code", "energy_above_hull_meV_per_atom": 10, "magnetic_order_without_4f_moments": "ferrimagnetic"}, "notes_on_the_results": {"notes": ["With 2% less and more volume (steps of 0.02 in ln V), and the shape and atoms relaxed, in the same magnetic order, the pressure changes by +1.11 and −1.03 GPa, which is a bulk modulus of 53.6 GPa. Each 1% of volume changes a by 0.32%, b by 0.35% and c by 0.32%.", "The integral of the spin density's size, which is 2.80 μB per atom, changes by −1.46% when squeezed and by +1.42% when stretched, so d ln m/d ln V is 0.72. The net moment changes by +0.002 and −0.002 μB per formula unit.", "The remaining notes are on the crystal's structure and ground state.", "The crystal's relaxation began in space group P6_3/mmc with 12 atoms in the primitive cell, and didn't keep that symmetry.", "The crystal lies 10 meV per atom above another structure of this formula, a measured one (COD 1539314) in space group Fd-3m.", "Its opposed Mn moments are equal, as in an antiferromagnet, and it counts as ferrimagnetic only because no symmetry relates their sites."]}, "run_times": {"this_property": ["Our DFT code, r²SCAN relaxation in a fixed cell, 8 runs (12 atoms, 384 k-points, spin-polarised): from 34 s (1 step) to 82 s (5 steps) on 16 vCPUs (AMD EPYC), summing to 7.0 min."]}}